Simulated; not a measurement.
{"formula": "Y2Fe3Co", "space_group": "R-3m", "property": "magnetocrystalline anisotropy and orbital moments", "method": {"name": "r²SCAN with spin–orbit coupling, in the projected form, by second variation, summed by tetrahedra, without the spins' canting", "program": "dft", "known_error": "On 20 ferromagnetic metals in our tests, given their measured structures and orders, it had the measured easy direction for 16 and the anisotropy constant within a factor of two for 10, but another order can reverse its sign. r²SCAN has no unique form for spins that can tilt. On 60 random magnets with small cells, in the DFT code but with smearing, older PAW data and coarser k-meshes, the spin–orbit part in its multicollinear form, which we trust less, differed from the projected form's by a median of 21%, and had the other sign for 6."}, "notes": ["The anisotropy field is 2K/M, the magnetic hardness is √(K/μ₀M²), and the bound on the energy product is for a coercivity as large as that field.", "The anisotropy is for 0 K, and includes the dipolar energy. We haven't tested the orbital moments against measurements.", "The remaining notes are on the crystal's structure and ground state.", "r²SCAN puts the magnetic metals Cr, Fe and Co too low in energy beside many of their compounds, so one that has been made can seem unstable, most of all where that element is among its competing phases.", "r²SCAN can give a metal moments that are too large, or that the real one lacks, and can choose the wrong order."], "structure": {"cell": {"a": 5.202, "c": 12.623}, "sites": [["Y", "6c", 0, 0, 0.3745], ["Fe", "9d", 0.5, 0, 0.5], ["Co", "3a", 0, 0, 0]], "relaxed_in": "r²SCAN", "starting_structure": "a calculated one from the Alexandria database"}, "values": {"anisotropy_constant_MJ_per_m3": 0.42, "anisotropy_energy_meV_per_magnetic_atom": 0.065, "easy_axis": "c", "direction_is_clear_of_the_k_point_error": true, "anisotropy_field_T": 1.3, "magnetic_hardness_parameter": 0.9, "bound_on_the_energy_product_kJ_per_m3": 132, "spin_magnetisation_T": 0.81, "orbital_moments_μB": {"spins along c": {"Y": -0.009, "Fe": 0.05, "Co": 0.073}, "spins along a": {"Y": -0.007, "Fe": 0.05, "Co": 0.073}}}, "ground_state": {"method": "r²SCAN", "program": "dft", "energy_above_hull_meV_per_atom": 41, "magnetic_order": "ferrimagnetic"}, "notes_on_the_results": {"notes": ["Spin–orbit coupling is added to the collinear state by second variation. In r²SCAN the spin moments within atomic spheres are Y −0.51, Fe 2.69, Co 1.64 μB. The magnetic atoms are taken to be those of Fe and Co.", "The easy axis is c. Spins at right angles to it, along a, cost 0.065 meV per magnetic atom more, so K = 0.42 MJ/m³, to within about 0.02 from the k-points and how they are summed.", "In meV per magnetic atom, the energy along a less that along c is made of +0.078 from spin–orbit coupling in second variation with smearing, +0.005 from removing the smearing and −0.018 from the dipolar fields between the atoms (without a sample's shape). Half the change in each element's spin–orbit energy is Y +0.058, Fe +0.067, Co −0.047. That splits what two elements cause together equally between them, and would add up to the first part if second order were exact.", "Orbital moments are means over a site's atoms, projected on orthogonalised (Löwdin) atomic orbitals, in second variation, and positive where parallel to the atom's spin.", "The dipolar part is summed over the spin density of the run without spin–orbit coupling. It leaves out each atom's field on itself, taking an atom to be all the points that lie nearest to it.", "In its projected form, r²SCAN sees the spin density only along the direction that is being tested, so a tilt of the spins away from that direction has no exchange field. Symmetry lets the spins cant when they lie along some of these directions. The projected form leaves out the energy of that canting, which can exceed the whole anisotropy, and reverse its sign.", "The finest k-mesh has 2,744 points. The directions' energies are summed on it by tetrahedra, which have no smearing but converge more slowly with the k-mesh. The density, the spin and orbital moments and the elements' shares have a Gaussian smearing of 0.1 eV. The PAW data and the cutoff, of 561 eV, are the defaults of the DFT code."]}, "run_times": {"this_property": ["r²SCAN single point (6 atoms, 7×7×7 k-mesh, spin-polarised): 29 s on 4 vCPUs (Intel Xeon).", "NumPy and SciPy, dipolar sum over the spin density: 5 s on 4 vCPUs (Intel Xeon).", "r²SCAN single point with force-theorem magnetic anisotropy, continued from the converged state (6 atoms, 7×7×7 k-mesh, 14×14×14 k-mesh for the non-self-consistent bands, spin-polarised): 3.7 min on 4 vCPUs (Intel Xeon).", "Together these used 17 vCPU-minutes."]}}